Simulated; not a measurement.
{"material": "amorphous SiO₂/largely crystalline HfO₂ with an oxide layer of Po, at 10.9×10¹⁴ cations/cm²", "family": "thinner and thicker dipole layers between amorphous silica and largely crystalline hafnia", "design": {"dopant": "Po", "codopant": null, "share": 50, "cations": 12}, "added_cations_1e14_per_cm2": {"Po": 10.88}, "method": "Learned potentials made this structure. NEP89 quenched the two films, and PET-MAD relaxed them, and then, with every mass set to 25 u, melted the middle of the stack at 5000 K, held it at 3200 K for 4.5 ps, cooled it to 1400 K in 9 ps and then to 100 K, and relaxed it. r²SCAN at 500 eV (PAW, Γ point, dipole correction) then relaxed it for up to 12 steps, towards 0.12 eV/Å. Atoms tagged 0 stayed where the potentials put them, and those tagged 2 moved as one body. The undoped stacks' and crystalline oxides' values were calculated beforehand in the DFT code, with the same PAW files. A threshold shift is the vacuum step of a blank, which is the same stack with a layer of HfO₂, less this stack's. The blank's layer has as many cations as this one. What HSE06 adds to the blank is taken from a blank with eight. No cell was tested for whether bonds still join the silica to the hafnia.", "check_against_measurements": "At this dose the method failed its check. With La, Al and Y, mean shifts from the blank were 0.37 V off, where predicting no shift gives 0.29, though the three came out in the measured order. From the stack with no layer, which wasn't the check's zero, they were 0.20 V off. The measured values were interpolated or scaled from other doses, and the other elements and quantities are unchecked at this one. No measured shift was compared for Po.", "limits": "There is no silicon channel, gate metal or fixed charge, and the layer was put at the interface by hand. The potentials have no explicit long-range electrostatics. PET-MAD's energies favour large dipoles more than r²SCAN's do, so it probably exaggerates differences between layers. The slab's free faces can set its gap. The melt's height is fixed by an assumed volume for each oxide, which the added thickness mostly repeats.", "note": "This is one small glass. Its step scatters from glass to glass by 0.6 to 1.2 V, depending on the layer, so only the mean of many is a prediction. A state's shares are as the DFT code divides it among the atoms, and another division would give other shares.", "zero_of_the_shifts": "The blank only adds HfO₂ to HfO₂, which should shift nothing, yet its vacuum step lies 0.41 ± 0.05 V from that of the stack with no layer, for an unknown cause. So the zero of these shifts is unsure by about that much, and those from the blank were mostly more negative than the measured ones.", "threshold_shift_of_all_cells_V": {"mean": -0.994, "standard_error": 0.062, "cells": 125, "mean_from_the_stack_with_no_layer": -0.578}, "r2SCAN": {"vacuum_step_hafnia_less_silica_eV": -0.2, "slab_gap_eV": 2.388, "highest_filled_state_shares": {"Si": 0.0, "O": 0.94, "Hf": 0.05, "Po": 0.0}, "lowest_empty_state_shares": {"Si": 0.02, "O": 0.49, "Hf": 0.01, "Po": 0.48}, "threshold_shift_V": -1.946, "largest_force_left_eV_per_angstrom": 0.524, "dopants": {"Po": {"effective_coordination_number": 3.94, "oxygen_bond_angstrom": 2.113, "share_of_its_oxygens_on_Si": 0.52, "share_of_its_oxygens_on_Hf": 0.41}}, "Si_O_Si_bridges": 36, "oxygens_on_one_Si": 24, "O_O_bonds": 0}, "structure_from_the_learned_potentials": {"cell_angstrom": [10.5, 10.5, 31.0], "elements": "Si O O Si O O Si O O O O O O O O O O O Si Si O Si O O O O Si Si O O Si O O Si Si O Si O Si Si O O O O Si Si O O O O O O O Si Si O O O Si Si Si O O Si O O O Si O O O Si O Hf Hf O Hf O O O Hf O O Hf O O O O O O Hf Hf Hf O O O O Hf O Hf Hf O O Hf Hf O O Hf O Hf Hf O Hf O Hf O Hf O O O O O Hf O O Hf O O O Hf O O O O O O O O O O O Hf O Hf O Po O O Po Po Po O O O O O Po Po Po O O O O Po Po O O Po O O Po O O O O O O O O Po", "tags": "110110010111001001101111011001000100010100000111100100100011011010001010111222122112212221121211222211121221122221121111221122121121211221221112111111111111111111111111111111111111", "positions_angstrom": [[10.078, 5.912, 13.309], [3.435, 6.837, 9.676], [6.627, 9.704, 5.376], [7.581, 7.427, 18.917], [6.943, 6.705, 12.735], [6.718, 4.893, 7.57], [4.509, 2.993, 8.283], [5.869, 2.956, 9.168], [7.6, 8.615, 7.668], [4.741, 0.379, 18.108], [3.222, 1.347, 15.629], [10.271, 10.463, 18.119], [5.556, 5.339, 5.233], [1.045, 4.351, 5.894], [3.981, 9.559, 9.738], [8.348, 3.036, 8.233], [1.243, 9.675, 5.507], [7.661, 4.729, 10.105], [0.63, 8.248, 14.928], [0.204, 8.68, 6.283], [3.007, 8.23, 11.849], [3.738, 5.674, 18.375], [3.051, 0.584, 12.274], [8.987, 4.961, 14.081], [4.457, 6.346, 7.352], [6.435, 1.511, 12.528], [3.373, 7.967, 13.418], [7.862, 9.688, 6.453], [9.864, 2.401, 6.196], [1.783, 2.143, 10.619], [4.021, 10.445, 8.393], [7.293, 3.114, 5.785], [2.915, 6.08, 5.26], [0.511, 2.875, 9.843], [3.371, 5.82, 8.415], [4.822, 3.277, 6.704], [7.117, 3.914, 8.814], [4.16, 2.844, 18.251], [1.555, 5.878, 6.149], [3.934, 8.145, 10.524], [3.652, 4.265, 8.832], [3.831, 10.454, 5.272], [1.917, 5.953, 7.73], [3.85, 1.557, 8.482], [6.113, 4.17, 6.231], [1.684, 0.681, 11.353], [9.264, 9.632, 9.687], [8.828, 1.06, 13.652], [4.292, 5.082, 19.793], [1.891, 1.73, 6.125], [5.171, 9.845, 7.411], [0.598, 4.461, 10.393], [8.015, 0.734, 6.941], [0.844, 2.901, 6.63], [6.908, 7.864, 11.573], [9.223, 9.119, 5.775], [2.683, 10.059, 7.557], [0.941, 3.118, 8.243], [0.282, 9.047, 9.509], [7.795, 9.049, 9.239], [2.395, 0.167, 6.07], [4.802, 3.901, 13.026], [1.039, 5.246, 13.408], [8.362, 2.306, 6.762], [1.35, 10.068, 10.185], [4.749, 7.971, 5.353], [0.517, 7.113, 5.892], [4.431, 6.442, 5.738], [6.818, 10.193, 9.814], [0.293, 8.938, 7.89], [4.998, 8.604, 16.671], [5.069, 9.499, 5.812], [10.158, 7.324, 22.188], [3.742, 3.177, 20.331], [9.256, 8.97, 21.388], [3.671, 9.077, 23.948], [4.788, 7.329, 24.237], [6.153, 0.326, 25.709], [5.4, 7.806, 11.048], [3.669, 5.583, 23.948], [4.786, 0.328, 24.234], [1.067, 2.36, 17.188], [4.897, 3.907, 22.095], [7.452, 9.072, 25.337], [3.671, 2.08, 23.946], [2.344, 1.797, 19.717], [8.921, 5.575, 23.949], [6.197, 2.072, 23.751], [8.596, 0.322, 25.759], [7.579, 7.85, 21.667], [6.047, 1.91, 18.289], [2.203, 9.076, 25.341], [1.078, 5.609, 21.666], [3.347, 3.83, 25.761], [10.176, 3.797, 22.082], [7.82, 2.796, 18.98], [8.596, 3.82, 25.758], [4.786, 3.831, 24.234], [8.601, 7.324, 25.765], [7.448, 2.071, 25.335], [4.337, 8.91, 18.535], [8.901, 8.297, 19.379], [7.466, 9.187, 12.293], [2.2, 2.078, 25.336], [2.873, 1.34, 17.77], [0.904, 3.828, 25.71], [8.922, 9.072, 23.948], [2.337, 9.09, 21.739], [7.566, 10.471, 21.183], [10.04, 7.324, 24.24], [10.036, 3.823, 24.235], [0.951, 9.067, 23.757], [7.451, 5.573, 25.337], [10.052, 0.34, 22.145], [5.961, 9.036, 21.51], [3.352, 7.33, 25.767], [0.969, 1.912, 21.53], [6.436, 5.315, 15.011], [0.761, 9.174, 20.48], [5.26, 0.367, 22.227], [6.199, 9.07, 23.753], [6.159, 7.324, 25.711], [9.426, 1.756, 18.046], [10.152, 2.3, 19.922], [6.154, 3.827, 25.709], [2.2, 5.579, 25.34], [2.308, 0.549, 22.048], [0.947, 2.072, 23.753], [7.432, 7.187, 17.275], [6.748, 1.716, 21.762], [6.198, 5.574, 23.752], [2.34, 7.076, 21.686], [0.949, 5.572, 23.755], [6.202, 8.257, 19.404], [6.283, 2.954, 16.532], [3.346, 0.33, 25.759], [8.92, 2.071, 23.945], [7.553, 3.715, 21.557], [0.909, 7.323, 25.716], [0.905, 0.328, 25.71], [7.604, 5.835, 19.434], [9.139, 4.071, 20.22], [7.581, 0.767, 17.449], [10.036, 0.322, 24.235], [7.503, 9.56, 15.23], [7.425, 1.102, 15.327], [2.42, 3.068, 13.604], [9.378, 6.027, 11.833], [6.161, 5.522, 21.553], [6.199, 8.02, 15.254], [0.257, 1.111, 14.34], [10.155, 7.411, 13.926], [7.732, 7.637, 10.137], [0.407, 7.568, 10.147], [5.525, 2.1, 20.27], [2.434, 9.789, 18.053], [0.846, 4.356, 16.787], [2.894, 4.777, 12.501], [9.656, 5.851, 9.871], [3.277, 7.196, 18.483], [2.152, 3.764, 21.452], [3.63, 6.35, 13.616], [4.726, 8.738, 13.883], [7.908, 0.64, 11.514], [4.029, 1.756, 13.754], [4.935, 5.521, 17.262], [0.036, 9.769, 15.125], [6.893, 4.936, 17.031], [9.679, 4.073, 17.855], [0.67, 7.533, 16.364], [7.03, 4.707, 13.158], [2.338, 4.824, 18.083], [2.1, 8.444, 14.273], [4.004, 9.181, 20.563], [10.484, 5.511, 20.043], [0.448, 0.446, 12.387], [9.277, 1.891, 15.934], [5.022, 7.294, 22.184], [9.698, 2.127, 10.272], [0.643, 8.68, 18.387]]}, "structure_after_r2SCAN": {"cell_angstrom": [10.5, 10.5, 31.0], "elements": "Si O O Si O O Si O O O O O O O O O O O Si Si O Si O O O O Si Si O O Si O O Si Si O Si O Si Si O O O O Si Si O O O O O O O Si Si O O O Si Si Si O O Si O O O Si O O O Si O Hf Hf O Hf O O O Hf O O Hf O O O O O O Hf Hf Hf O O O O Hf O Hf Hf O O Hf Hf O O Hf O Hf Hf O Hf O Hf O Hf O O O O O Hf O O Hf O O O Hf O O O O O O O O O O O Hf O Hf O Po O O Po Po Po O O O O O Po Po Po O O O O Po Po O O Po O O Po O O O O O O O O Po", "tags": "110110010111001001101111011001000100010100000111100100100011011010001010111222122112212221121211222211121221122221121111221122121121211221221112111111111111111111111111111111111111", "positions_angstrom": [[9.882, 5.758, 13.098], [3.353, 6.814, 9.674], [6.627, 9.704, 5.376], [7.019, 7.33, 18.637], [6.892, 6.632, 12.605], [6.718, 4.893, 7.57], [4.509, 2.993, 8.283], [5.866, 2.966, 9.166], [7.6, 8.615, 7.668], [4.189, 0.258, 17.698], [2.498, 0.974, 15.262], [9.753, 10.606, 17.842], [5.556, 5.339, 5.233], [1.045, 4.351, 5.894], [3.936, 9.554, 9.728], [8.348, 3.036, 8.233], [1.243, 9.675, 5.507], [7.67, 4.744, 10.074], [0.433, 7.716, 14.939], [0.204, 8.68, 6.283], [2.796, 8.231, 11.765], [3.259, 5.56, 17.97], [3.068, 0.652, 12.158], [8.841, 4.584, 13.612], [4.457, 6.346, 7.352], [6.944, 1.949, 12.519], [3.167, 7.806, 13.304], [7.862, 9.688, 6.453], [9.864, 2.401, 6.196], [1.687, 2.21, 10.654], [4.021, 10.445, 8.393], [7.293, 3.114, 5.785], [2.915, 6.08, 5.26], [0.417, 2.876, 9.817], [3.371, 5.82, 8.415], [4.822, 3.277, 6.704], [7.117, 3.914, 8.814], [3.6, 2.722, 17.89], [1.555, 5.878, 6.149], [3.812, 8.141, 10.512], [3.652, 4.265, 8.832], [3.831, 10.454, 5.272], [1.917, 5.953, 7.73], [3.85, 1.557, 8.482], [6.113, 4.17, 6.231], [1.615, 0.734, 11.381], [9.251, 9.584, 9.691], [8.766, 0.16, 13.718], [3.85, 4.986, 19.392], [1.891, 1.73, 6.125], [5.171, 9.845, 7.411], [0.412, 4.471, 10.302], [8.015, 0.734, 6.941], [0.844, 2.901, 6.63], [6.754, 7.87, 11.561], [9.223, 9.119, 5.775], [2.683, 10.059, 7.557], [0.941, 3.118, 8.243], [0.272, 9.042, 9.505], [7.74, 9.112, 9.236], [2.395, 0.167, 6.07], [4.578, 3.706, 12.691], [0.905, 5.266, 13.232], [8.362, 2.306, 6.762], [1.266, 10.118, 10.219], [4.749, 7.971, 5.353], [0.517, 7.113, 5.892], [4.431, 6.442, 5.738], [6.881, 10.369, 9.751], [0.293, 8.938, 7.89], [4.552, 8.414, 16.443], [5.069, 9.499, 5.812], [9.57, 7.306, 21.82], [3.188, 3.149, 19.996], [8.635, 8.928, 21.072], [3.052, 9.044, 23.588], [4.17, 7.296, 23.877], [5.535, 0.293, 25.349], [5.247, 7.746, 11.044], [3.051, 5.55, 23.589], [4.168, 0.295, 23.874], [0.56, 2.276, 16.814], [4.294, 3.831, 21.72], [6.833, 9.038, 24.978], [3.052, 2.047, 23.587], [1.755, 1.744, 19.422], [8.303, 5.542, 23.589], [5.579, 2.039, 23.391], [7.977, 0.289, 25.4], [6.986, 7.82, 21.342], [5.473, 1.756, 17.913], [1.585, 9.043, 24.982], [0.486, 5.591, 21.315], [2.728, 3.797, 25.401], [9.565, 3.813, 21.723], [7.207, 3.0, 18.415], [7.977, 3.787, 25.398], [4.167, 3.798, 23.875], [7.982, 7.291, 25.406], [6.83, 2.038, 24.975], [3.757, 8.805, 18.22], [8.314, 8.276, 19.042], [7.116, 9.278, 12.252], [1.582, 2.045, 24.977], [2.241, 1.271, 17.55], [0.286, 3.795, 25.351], [8.304, 9.038, 23.588], [1.75, 9.047, 21.424], [6.952, 10.446, 20.816], [9.421, 7.29, 23.88], [9.417, 3.79, 23.875], [0.333, 9.034, 23.398], [6.832, 5.54, 24.978], [9.441, 0.319, 21.758], [5.356, 8.994, 21.184], [2.734, 7.297, 25.408], [0.342, 1.891, 21.195], [6.357, 5.024, 14.683], [0.176, 9.093, 20.071], [4.635, 0.338, 21.857], [5.581, 9.037, 23.394], [5.54, 7.291, 25.351], [8.938, 1.905, 17.67], [9.511, 2.362, 19.562], [5.536, 3.794, 25.349], [1.582, 5.546, 24.981], [1.665, 0.505, 21.69], [0.329, 2.039, 23.393], [6.966, 6.992, 17.022], [6.135, 1.676, 21.439], [5.58, 5.54, 23.393], [1.761, 7.046, 21.324], [0.33, 5.539, 23.395], [5.625, 8.145, 19.09], [5.633, 2.76, 16.098], [2.728, 0.296, 25.399], [8.302, 2.038, 23.585], [6.927, 3.661, 21.165], [0.291, 7.29, 25.356], [0.286, 0.295, 25.35], [7.058, 5.787, 19.26], [8.513, 4.143, 19.89], [7.152, 0.768, 17.135], [9.418, 0.289, 23.876], [7.182, 9.256, 15.322], [7.152, 0.75, 14.999], [2.243, 3.108, 13.675], [9.301, 6.189, 11.636], [5.56, 5.474, 21.196], [5.865, 7.763, 15.175], [0.082, 0.656, 14.603], [9.786, 7.161, 13.936], [7.59, 7.719, 10.116], [0.433, 7.539, 10.06], [4.992, 2.039, 19.87], [1.852, 9.694, 17.788], [0.43, 4.465, 16.338], [2.746, 4.632, 12.323], [9.604, 5.919, 9.746], [2.791, 7.071, 18.122], [1.568, 3.753, 21.054], [3.562, 6.198, 13.34], [4.45, 8.643, 13.796], [8.102, 0.606, 11.527], [3.713, 1.709, 13.802], [4.444, 5.357, 16.844], [-0.013, 9.224, 15.486], [6.397, 4.609, 16.71], [9.211, 4.152, 17.353], [0.502, 6.706, 16.205], [6.879, 4.543, 12.787], [1.869, 4.684, 17.718], [1.832, 8.026, 14.181], [3.413, 9.146, 20.23], [9.9, 5.525, 19.683], [0.484, 0.554, 12.529], [8.83, 1.862, 15.529], [4.425, 7.24, 21.803], [9.64, 2.05, 10.254], [-0.024, 8.78, 18.059]]}, "run_times": ["melt and quench of 2 cells with the learned potential PET-MAD, 64 runs (180 atoms): 2,282 to 5,614 s each on 4 vCPUs (AMD EPYC, Intel Xeon).", "r²SCAN relaxation, 125 runs (180 atoms): 620 to 2,383 s each on 16 vCPUs (AMD EPYC, Intel Xeon).", "HSE06 single point, 4 runs (180 atoms): 995 to 1,113 s each on 16 vCPUs (AMD EPYC)."]}